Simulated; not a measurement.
{"material": "amorphous Si₇₇B₂₃ oxynitride with 50% N", "nominal_atomic_percent": {"B": 9.17, "N": 30.06, "O": 30.06, "Si": 30.7}, "how_its_cells_were_made": "The learned potential PET-MAD-S 1.6 cooled 6 melts of about 101 atoms (starting temperature 4000 to 4400 K) at 110 to 120 K/ps, with its pressure corrected to DFT's, to 45% of their starting temperature, and then to 300 K in a few ps. VASP, in r²SCAN+rVV10 without spin, then relaxed each glass's atoms and volume at 0 K. Springs kept the hot anions from pairing. So fast a quench leaves more disorder than a real glass has, and the composition may really crystallise or unmix.", "caution": "Some of these results are doubtful; see the notes after them.", "cell": "Number 5 of 6. One cell's values scatter about the glass's.", "atoms_in_the_cell": {"B": 9, "N": 31, "O": 31, "Si": 32}, "structure": {"method": "A learned potential's quench, last relaxed in r²SCAN+rVV10 by our DFT code.", "cubic_cell_side_angstrom": 10.699, "positions_angstrom": {"B": [[2.82, 5.15, 10.56], [4.88, 9.9, 4.71], [4.89, 3.08, 6.24], [8.91, 8.46, 1.32], [3.38, 7.93, 3.93], [7.11, 5.94, 5.39], [2.37, 6.64, 6.08], [0.2, 9.65, 4.14], [7.76, 6.43, 1.76]], "N": [[3.0, 5.33, 6.11], [8.95, 1.19, 9.81], [3.02, 10.28, 9.51], [7.36, 4.78, 4.58], [0.04, 5.98, 9.29], [6.79, 8.19, 7.7], [10.22, 6.57, 4.44], [2.04, 4.04, 3.66], [4.81, 3.89, 7.42], [0.21, 10.58, 0.64], [0.73, 3.29, 8.06], [3.02, 1.84, 7.93], [10.12, 7.84, 0.77], [3.8, 2.83, 5.37], [6.52, 5.67, 1.91], [1.14, 2.09, 5.59], [2.88, 4.53, 9.24], [8.82, 1.34, 1.83], [8.21, 7.63, 2.37], [6.25, 2.66, 6.09], [3.78, 9.32, 4.01], [0.51, 0.45, 8.03], [2.15, 8.64, 0.99], [1.14, 2.18, 2.4], [0.83, 8.68, 9.26], [8.63, 5.62, 0.84], [7.32, 3.44, 2.58], [9.85, 7.67, 7.25], [2.58, 7.67, 5.13], [9.85, 9.3, 3.46], [1.78, 2.22, 10.5]], "O": [[9.91, 3.33, 4.13], [5.28, 10.68, 8.09], [2.27, 9.29, 7.1], [5.24, 9.2, 5.87], [8.73, 9.78, 8.39], [1.18, 10.04, 4.82], [8.43, 7.32, 9.52], [6.98, 5.27, 7.79], [7.74, 1.78, 4.22], [7.1, 2.58, 8.44], [4.56, 8.64, 0.72], [4.74, 1.59, 10.15], [4.57, 6.47, 8.08], [3.5, 6.31, 0.16], [3.47, 0.34, 1.35], [8.06, 6.76, 5.82], [3.87, 2.9, 1.75], [8.39, 9.59, 0.78], [3.28, 0.29, 5.77], [9.35, 1.66, 7.13], [1.67, 6.79, 7.29], [5.61, 0.37, 4.43], [5.84, 6.3, 5.77], [2.1, 4.65, 0.95], [4.67, 4.7, 3.79], [5.93, 1.25, 1.81], [3.54, 7.1, 2.82], [9.87, 5.03, 6.81], [7.22, 3.27, 0.08], [7.23, 0.04, 6.42], [9.15, 3.94, 9.23]], "Si": [[9.48, 7.69, 3.53], [4.5, 1.57, 1.07], [0.66, 8.91, 0.27], [0.51, 7.34, 8.27], [9.57, 6.55, 10.43], [0.82, 2.84, 4.02], [7.37, 1.69, 2.37], [8.47, 8.2, 8.16], [0.29, 1.93, 7.09], [8.2, 2.69, 9.6], [2.79, 1.74, 6.16], [1.68, 9.93, 8.44], [2.63, 9.44, 5.48], [2.33, 3.46, 2.02], [3.45, 7.51, 1.25], [3.35, 9.71, 0.39], [6.17, 4.73, 3.31], [7.48, 4.42, 1.13], [6.14, 9.69, 7.12], [3.67, 5.11, 7.76], [4.07, 0.78, 8.86], [6.46, 3.71, 7.53], [1.07, 1.32, 0.93], [9.19, 0.32, 0.61], [6.67, 1.17, 5.4], [10.34, 4.58, 8.32], [9.51, 0.48, 8.34], [8.32, 3.45, 4.06], [9.66, 6.48, 6.01], [2.11, 2.94, 9.04], [3.33, 4.34, 4.74], [6.03, 6.64, 7.39]]}}, "density": {"method": "The volume that VASP's r²SCAN+rVV10 gave after the learned potential's quench.", "known_error": "It was 4% from the measured density (root mean square) in 45 oxide glasses and dense films.", "g_per_cm3": 2.61}, "thermal_conductivity": {"method": "Calculated by the harmonic theory of Allen and Feldman, in r²SCAN+rVV10 without spin, by our plane-wave PAW DFT code. That relaxed the cell's atoms again at its volume, to 0.003 eV/Å, and found its force constants by perturbation theory, at 500 eV and Γ. They were interpolated to 4×4×4 wavevectors, with the long-ranged forces of the Born charges. A mode's diffusivity sums its couplings to the others by the heat flux, and we gave that sum's delta function a Gaussian's standard deviation of 1.8 meV, which is four spacings of the lower half of the modes. The modes have Bose–Einstein statistics, and the structure is frozen at every temperature. Anharmonicity, the long free paths of sound waves, any electrons' heat and a film's interfaces are left out.", "known_error": "It usually reads low, and it failed its check on films. For about 55 bulk oxide glasses at room temperature, it gave a median 0.8 of the measured value, and 0.65 to 1.1 for eight in ten. About a quarter of those were measured as diffusivities, which we multiplied by our own heat capacities. For 19 oxide and nitride films the median was 0.8 too, but that range was 0.5 to 1.6, and it predicted the changes between one laboratory's films no better than assuming none. In–Zn and In–Ga–Zn oxides read 0.45 to 0.75, and no oxide of Hf or Zr could be checked. Other temperatures are nearly unchecked, and the cold values can be much lower still, as Si₃N₄'s was at 100 K.", "at_300_k_w_per_m_k": 0.991, "along_x_y_and_z_at_300_k_w_per_m_k": [0.84, 1.11, 1.02], "by_temperature_w_per_m_k": {"100 K": 0.392, "150 K": 0.607, "200 K": 0.771, "250 K": 0.895, "300 K": 0.991, "400 K": 1.12, "500 K": 1.21, "600 K": 1.26}}, "dielectric_response": {"method": "Perturbation theory in r²SCAN+rVV10 by our DFT code, on a shifted 2×2×2 mesh, with the ions' part from the harmonic modes at Γ. One soft mode can dominate that part in a cell.", "known_error": "These weren't themselves checked against measurements. In 356 oxide cells both constants were a median 2% above those of a method in VASP, whose static constant erred by about 25% against measured oxides. That one was 1.6 to 1.8 times too high for five of nine films with much La or Zr, and only 0.4 to 0.6 of the four highest measured constants, those of Nb₂O₅, SrTa₂O₆, LaLuO₃ and a bismuth borate.", "electronic_dielectric_constant": 3.08, "static_dielectric_constant": 6.13, "mean_born_charges_e": {"B": 2.1, "N": -2.12, "O": -1.83, "Si": 3.24}}, "notes_on_the_results": {"caution": ["In this cell, as last relaxed in r²SCAN+rVV10 by our DFT code, boron has only two neighbours within 2 Å at 1 of 9 sites. The learned potential's fast quench often leaves such atoms, which a real glass needn't have. In r²SCAN+rVV10, cells with them typically have a harmonic mode at 1,800 to 2,100 cm⁻¹, which cells without them lack."]}, "run_times": ["r²SCAN+rVV10 relaxation, perturbation theory with a field and Allen–Feldman sums in our DFT code (103 atoms): 443 s on 16 vCPUs (AMD EPYC)."]}